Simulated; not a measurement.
{"formula": "Cs6Fe2O5", "space_group": "C2/m", "property": "band gap and magnetic moments under pressure", "method": {"name": "r²SCAN+U+rVV10 (U = 2.5 eV on Fe), from cells of slightly less and more volume with the shape and atoms relaxed, at 0 K", "program": "dft", "known_error": "In our tests of r²SCAN on nine mostly stiff crystals without moments, the gap's dE/d ln V was on average 1.0 eV from the measured one and its dE/dP 7 meV per GPa, though a soft crystal's error per GPa can be many times that, and those tests say nothing of a magnet's slopes."}, "notes": ["The remaining notes are on the crystal's structure and ground state.", "In our tests on oxides, the gap in r²SCAN with a U missed measured ones by 0.5 eV on average, and was about as often too wide as too narrow.", "r²SCAN+U+rVV10 can choose the wrong magnetic order, or give one to a crystal that really has none."], "caution": "The crystal's structure or ground state is in some doubt; see the notes after the results.", "values": {"gap_slope_with_pressure_meV_per_GPa": 120, "gap_slope_with_log_volume_eV": -3.93, "least_direct_gap_slope_with_log_volume_eV": -3.92, "log_moment_slope_with_log_volume": 0.11, "hydrostatic_bulk_modulus_GPa": 32.7}, "structure": {"cell": {"a": 7.34, "b": 12.281, "c": 7.243, "beta": 94}, "sites": [["Cs", "4g", 0, 0.2433, 0], ["Cs", "4h", 0, 0.2133, 0.5], ["Cs", "4i", 0.3463, 0, 0.6905], ["Fe", "4i", 0.1968, 0, 0.1849], ["O", "2a", 0, 0, 0], ["O", "8j", 0.2009, 0.3695, 0.7262]], "relaxed_in": "r²SCAN+U+rVV10 (U = 2.5 eV on Fe)", "starting_structure": "a calculated one from the Materials Project"}, "ground_state": {"method": "r²SCAN+U+rVV10", "program": "dft", "energy_above_hull_meV_per_atom": 0, "band_gap_eV": 2.44, "magnetic_order": "antiferromagnetic"}, "notes_on_the_results": {"notes": ["With 2% less and more volume (steps of 0.02 in ln V), and the shape and atoms relaxed, in the same magnetic order, the pressure changes by +0.69 and −0.62 GPa, which is a bulk modulus of 32.7 GPa. Each 1% of volume changes a by 0.37%, b by 0.26% and c by 0.40%, and the angles too.", "The r²SCAN+U+rVV10 gap changes by +79 meV when squeezed and by −78 meV when stretched, so dE/d ln V is −3.93 eV and dE/dP is 119.9 meV per GPa.", "The gap stays direct, so the least direct gap has nearly the same slope.", "The integral of the spin density's size, which is 0.63 μB per atom, changes by −0.22% when squeezed and by +0.22% when stretched, so d ln m/d ln V is 0.11.", "The remaining notes are on the crystal's structure and ground state.", "The lowest calculated mixture of competing phases rests on the fitted energy of Fe, with which that metal's compounds are usually off by 0.1 eV for each of its atoms, and seldom by over 0.3. Alloys and other metal-rich compounds of Fe are left out in r²SCAN+U+rVV10, and one of them might lower the mixture."]}, "run_times": {"this_property": ["r²SCAN+U+rVV10 relaxation in a fixed cell, 9 runs (26 atoms, 60 k-points, spin-polarised): from 38 s (1 step) to 1.7 min (5 steps) on 16 vCPUs (AMD EPYC), summing to 9.7 min.", "r²SCAN+U+rVV10 single point with band energies, 3 runs (26 atoms, 60 k-points, bands at 41 k-points, spin-polarised): 46 to 61 s each on 16 vCPUs (AMD EPYC), summing to 2.5 min.", "Together these used 3.3 vCPU-hours."]}}